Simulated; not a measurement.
{"formula": "SrPd4Ge", "space_group": "C2/m", "property": "electric field gradients and quadrupole couplings", "method": {"name": "r²SCAN", "program": "our DFT code", "known_error": "In our tests on 74 crystals, 83 quadrupole couplings of various elements lay typically 10% from the measured ones, and within 25% four times in five, though small ones can be far off."}, "notes": ["The gradients are for atoms at rest. Vzz is the tensor's principal value of largest size. A coupling is the size of eQVzz/h, for the isotope's tabulated quadrupole moment Q (Stone, IAEA, INDC(NDS)-0833, 2021). A site's number counts its element's sites in the structure's order."], "caution": "Some of these results are doubtful; see the notes after them.", "structure": {"cell": {"a": 10.271, "b": 6.977, "c": 6.753, "beta": 109.49}, "sites": [["Sr", "4i", 0.1694, 0, 0.7789], ["Pd", "4g", 0, 0.2914, 0], ["Pd", "4i", 0.1773, 0, 0.2361], ["Pd", "8j", 0.1167, 0.3036, 0.4369], ["Ge", "4i", 0.4135, 0, 0.2388]], "relaxed_in": "r²SCAN", "starting_structure": "a calculated one from the Alexandria database"}, "values": {"sites": {"Sr": {"Vzz_1e21_V_per_m2": -3.08, "asymmetry": 0.01, "isotope": "87Sr", "quadrupole_coupling_size_MHz": 22.7, "highest_NQR_line_MHz": 3.78}, "Pd1": {"Vzz_1e21_V_per_m2": 6.2, "asymmetry": 0.56, "isotope": "105Pd", "quadrupole_coupling_size_MHz": 99.0, "highest_NQR_line_MHz": 28.2}, "Pd2": {"Vzz_1e21_V_per_m2": 6.48, "asymmetry": 0.28, "isotope": "105Pd", "quadrupole_coupling_size_MHz": 103, "highest_NQR_line_MHz": 30.6}, "Pd3": {"Vzz_1e21_V_per_m2": 4.81, "asymmetry": 0.35, "isotope": "105Pd", "quadrupole_coupling_size_MHz": 76.7, "highest_NQR_line_MHz": 22.5}, "Ge": {"Vzz_1e21_V_per_m2": -4.79, "asymmetry": 0.53, "Vzz_axis": "along a (towards a neighbouring Pd)", "isotope": "73Ge", "quadrupole_coupling_size_MHz": 22.7, "highest_NQR_line_MHz": 3.69}}}, "ground_state": {"method": "r²SCAN", "program": "our DFT code", "energy_above_hull_meV_per_atom": 84, "magnetic_order": "none"}, "notes_on_the_results": {"notes": ["By Löwdin's projections, Ge's p orbital along the axis of Vzz holds 0.93 electrons, and the two across it 0.90 each on average. These counts move charge from anions to cations, so they compare only between sites with like neighbours, and to about 0.03 electron. In our tests an imbalance of under 0.2 electron followed the gradient poorly.", "The gradient at Pd1, Pd2 and Pd3 is what is left of large parts that cancel. In our repeats of gradients over 0.3 × 10²¹ V/m² that passed our other checks, our DFT code's and VASP's sizes differed by over a quarter at 3 of 36 sites of Pd and 12 of 55 of Pt.", "At Sr, Pd1, Pd2 and Pd3, a coarser mesh of k-points may change the gradient by up to a quarter, or by 0.04 × 10²¹ V/m² where it is small."]}, "run_times": {"this_property": ["Our DFT code, r²SCAN single point with electric field gradients, 2 runs (12 atoms): 22 s (432 k-points) and 60 s (800 k-points) on 16 vCPUs (Intel Xeon).", "Our DFT code, r²SCAN single point (12 atoms, 432 k-points): 57 s on 16 vCPUs (Intel Xeon).", "Together these used 37 vCPU-minutes."]}}